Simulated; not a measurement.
{"material": "amorphous SiO₂/largely crystalline HfO₂ with an oxide layer of 75% Tc and 25% Ba", "family": "dipole layers between amorphous silica and largely crystalline hafnia", "design": {"dopant": "Tc", "codopant": "Ba", "share": 25}, "added_cations_1e14_per_cm2": {"Ba": 1.81, "Tc": 5.44}, "method": "Learned potentials made this structure. NEP89 quenched the two films, and PET-MAD relaxed them, and then, with every mass set to 25 u, melted the middle of the stack at 5000 K, held it at 3200 K for 4.5 ps, cooled it to 1400 K in 9 ps and then to 100 K, and relaxed it. r²SCAN at 500 eV (PAW, Γ point, dipole correction) then relaxed it for up to 12 steps, towards 0.12 eV/Å. Atoms tagged 0 stayed where the potentials put them, and those tagged 2 moved as one body. The undoped stacks' and crystalline oxides' values were calculated beforehand in the DFT code, with the same PAW files. A threshold shift is the vacuum step of a blank, which is the same stack with a layer of HfO₂, less this stack's. In trials with Tc alone, no chain of bonds joined the silica to the hafnia in 8 of 11 cells. The shift of such a cell is that of two separate faces with the oxide between them, and not of a bonded gate stack.", "check_against_measurements": "This method missed its check: for six elements, differences between mean shifts were 0.32 V off, where 0.25 was allowed and predicting no change gives 0.44. That supports a large change's direction, and not its size. The other quantities are unchecked. No measured shift was compared for Ba. No measured shift was compared for Tc.", "limits": "There is no silicon channel, gate metal or fixed charge, and the layer was put at the interface by hand. The potentials have no explicit long-range electrostatics. PET-MAD's energies favour large dipoles more than r²SCAN's do, so it probably exaggerates differences between layers. The slab's free faces can set its gap. The melt's height is fixed by an assumed volume for each oxide, which the added thickness mostly repeats.", "note": "This is one small glass. Its step scatters from glass to glass by 0.6 to 1.2 V, depending on the layer, so only the mean of many is a prediction. A state's shares are as the DFT code divides it among the atoms, and another division would give other shares.", "zero_of_the_shifts": "The blank only adds HfO₂ to HfO₂, which should shift nothing, yet its vacuum step lies 0.26 ± 0.05 V from that of the stack with no layer, for an unknown cause. So the zero of these shifts is unsure by about that much, and those from the blank were mostly more negative than the measured ones.", "r2SCAN": {"vacuum_step_hafnia_less_silica_eV": -0.521, "slab_gap_eV": 0.974, "highest_filled_state_shares": {"O": 0.95, "Si": 0.0, "Hf": 0.05, "Tc": 0.0, "Ba": 0.0}, "lowest_empty_state_shares": {"O": 0.47, "Si": 0.0, "Hf": 0.04, "Tc": 0.5, "Ba": 0.0}, "threshold_shift_V": -1.34, "largest_force_left_eV_per_angstrom": 0.567, "dopants": {"Ba": {"effective_coordination_number": 4.96, "oxygen_bond_angstrom": 2.672, "share_of_its_oxygens_on_Si": 0.3, "share_of_its_oxygens_on_Hf": 0.2}, "Tc": {"effective_coordination_number": 3.97, "oxygen_bond_angstrom": 1.722, "share_of_its_oxygens_on_Si": 0.0, "share_of_its_oxygens_on_Hf": 0.44}}, "Si_O_Si_bridges": 47, "oxygens_on_one_Si": 2, "O_O_bonds": 0}, "structure_from_the_learned_potentials": {"cell_angstrom": [10.5, 10.5, 32.0], "elements": "O O O O Si O Si O O O O O Si O O Si Si Si O Si Si O O O Si O Si O O Si O O O Si O O O O O Si Si O O Si O O O O O Si Si O O O O O O Si Si O Si O O O Si Si O O Si O O Si O Hf Hf O O O O O O O O O O O O Hf O O Hf Hf O O O Hf Hf O O Hf O Hf Hf O Hf Hf Hf Hf O O Hf O Hf O O O O O O O O O O Hf O O O O Hf Hf Hf Hf O O O O Hf O Hf O O Hf O O Tc Tc Tc O Tc O O O O Tc Ba O O O O Ba O O O O O O O O O O Tc O O O O", "tags": "0100111100100001010001101111000100100000111011001000101111110001101011012121122222111221122212221112111211211122221211112111212221121222222121111111111111111111111111111111111", "positions_angstrom": [[7.958, 3.794, 7.772], [6.062, 8.363, 10.127], [5.118, 6.359, 5.472], [9.864, 5.05, 6.221], [2.83, 9.843, 9.645], [0.844, 2.99, 9.971], [3.455, 4.136, 11.072], [6.236, 9.849, 12.152], [9.252, 0.925, 7.924], [0.346, 1.408, 5.791], [4.926, 4.073, 11.719], [6.62, 9.999, 7.786], [1.799, 3.466, 8.735], [5.679, 4.941, 7.561], [5.818, 0.955, 5.613], [1.176, 8.372, 11.647], [1.825, 1.175, 6.468], [5.899, 8.285, 11.751], [1.164, 7.209, 6.679], [4.845, 2.131, 6.164], [5.746, 4.946, 5.928], [6.495, 3.55, 9.807], [6.567, 2.034, 11.906], [1.703, 10.051, 6.474], [1.603, 1.988, 11.016], [4.462, 7.722, 12.275], [8.105, 6.15, 12.038], [7.48, 4.602, 12.0], [5.318, 7.782, 7.802], [0.31, 5.913, 7.253], [3.46, 8.271, 6.127], [2.668, 2.918, 11.814], [8.858, 8.914, 8.953], [5.643, 9.071, 8.735], [2.506, 9.05, 11.015], [2.117, 8.838, 8.552], [7.311, 4.863, 5.464], [4.976, 3.59, 5.412], [1.847, 2.175, 7.756], [2.095, 8.552, 6.954], [9.462, 7.483, 9.563], [0.196, 9.383, 12.482], [7.546, 0.457, 10.057], [9.296, 1.217, 6.294], [9.23, 6.101, 13.139], [3.231, 3.865, 9.463], [4.357, 10.012, 9.053], [9.771, 6.56, 8.278], [8.487, 6.602, 10.501], [6.4, 3.652, 8.245], [5.002, 7.804, 6.202], [8.697, 2.614, 5.718], [0.3, 7.729, 10.46], [8.28, 0.032, 5.745], [10.076, 0.206, 10.301], [8.588, 0.532, 12.486], [2.981, 5.634, 11.433], [8.881, 0.012, 9.212], [7.18, 0.567, 11.643], [1.796, 7.424, 12.799], [6.719, 10.214, 6.149], [3.318, 1.574, 5.89], [5.481, 2.404, 7.674], [0.586, 1.506, 12.192], [10.078, 0.268, 11.926], [8.514, 4.124, 6.276], [2.338, 0.84, 10.099], [6.064, 8.851, 5.524], [6.411, 3.568, 11.395], [6.96, 7.269, 12.397], [1.253, 4.799, 7.986], [3.259, 6.683, 12.659], [6.27, 2.431, 24.764], [9.363, 9.404, 22.378], [7.735, 2.429, 26.157], [4.841, 2.474, 20.794], [2.082, 3.598, 21.66], [1.017, 5.932, 24.768], [1.018, 9.436, 24.764], [1.02, 2.435, 24.774], [8.993, 9.445, 24.567], [3.781, 7.685, 26.523], [7.286, 2.768, 21.727], [2.808, 0.703, 21.394], [10.49, 5.743, 20.938], [6.588, 4.177, 26.586], [3.744, 9.446, 24.568], [6.267, 0.903, 21.082], [2.256, 5.696, 20.069], [3.78, 4.183, 26.534], [5.157, 7.68, 25.058], [7.74, 5.928, 26.156], [9.773, 4.179, 22.984], [1.343, 7.684, 26.576], [8.996, 2.432, 24.575], [5.151, 0.682, 25.056], [6.298, 7.565, 21.316], [6.629, 4.036, 19.151], [10.384, 7.47, 18.502], [10.402, 0.684, 25.059], [5.405, 9.464, 21.002], [2.747, 4.739, 15.461], [3.88, 9.38, 22.429], [6.593, 7.679, 26.582], [3.72, 6.38, 18.872], [6.028, 4.262, 21.012], [7.74, 9.433, 26.153], [3.68, 2.576, 22.44], [3.16, 5.488, 17.198], [10.312, 0.705, 22.928], [2.49, 5.932, 26.153], [6.267, 9.431, 24.768], [2.488, 2.433, 26.162], [9.027, 4.183, 26.53], [2.319, 8.459, 21.734], [1.336, 0.682, 26.585], [2.348, 0.276, 14.221], [2.158, 2.573, 19.335], [2.726, 7.996, 19.041], [6.846, 1.037, 19.255], [9.027, 0.681, 26.531], [10.353, 7.629, 22.985], [7.348, 5.658, 21.654], [6.8, 2.489, 17.94], [6.584, 0.682, 26.582], [5.088, 6.118, 20.418], [3.778, 0.684, 26.53], [1.339, 4.186, 26.588], [10.405, 7.684, 25.054], [9.103, 2.304, 22.423], [9.121, 6.073, 22.505], [10.404, 4.181, 25.062], [4.92, 0.675, 14.04], [8.994, 5.934, 24.57], [9.032, 7.686, 26.524], [3.747, 5.929, 24.57], [2.489, 9.436, 26.152], [3.745, 2.436, 24.576], [5.152, 4.178, 25.061], [5.032, 7.786, 22.895], [6.268, 5.927, 24.771], [1.231, 7.606, 20.336], [7.903, 7.953, 22.427], [7.995, 0.36, 21.936], [0.903, 4.201, 20.315], [1.247, 0.211, 15.5], [5.098, 1.999, 15.024], [4.857, 0.778, 22.899], [8.919, 8.463, 18.563], [8.338, 2.592, 16.913], [10.211, 0.743, 14.903], [3.586, 2.923, 14.989], [5.664, 6.709, 17.814], [2.5, 0.908, 19.627], [9.278, 3.235, 14.735], [3.451, 5.927, 14.061], [5.632, 4.058, 16.664], [5.475, 1.396, 16.611], [10.053, 8.77, 20.627], [10.16, 7.072, 15.198], [6.423, 2.872, 14.421], [1.131, 9.077, 16.051], [9.197, 10.105, 18.473], [1.777, 1.262, 16.734], [4.922, 4.057, 22.848], [0.591, 4.312, 18.683], [8.275, 8.13, 17.01], [1.186, 10.436, 19.243], [7.582, 8.018, 19.643], [10.156, 2.96, 20.753], [6.367, 5.652, 16.611], [8.065, 5.452, 16.639], [6.022, 6.295, 15.104], [0.885, 4.753, 15.253], [3.841, 0.41, 18.751]]}, "structure_after_r2SCAN": {"cell_angstrom": [10.5, 10.5, 32.0], "elements": "O O O O Si O Si O O O O O Si O O Si Si Si O Si Si O O O Si O Si O O Si O O O Si O O O O O Si Si O O Si O O O O O Si Si O O O O O O Si Si O Si O O O Si Si O O Si O O Si O Hf Hf O O O O O O O O O O O O Hf O O Hf Hf O O O Hf Hf O O Hf O Hf Hf O Hf Hf Hf Hf O O Hf O Hf O O O O O O O O O O Hf O O O O Hf Hf Hf Hf O O O O Hf O Hf O O Hf O O Tc Tc Tc O Tc O O O O Tc Ba O O O O Ba O O O O O O O O O O Tc O O O O", "tags": "0100111100100001010001101111000100100000111011001000101111110001101011012121122222111221122212221112111211211122221211112111212221121222222121111111111111111111111111111111111", "positions_angstrom": [[7.958, 3.794, 7.772], [6.125, 8.413, 10.119], [5.118, 6.359, 5.472], [9.864, 5.05, 6.221], [2.832, 9.86, 9.635], [0.842, 2.987, 9.963], [3.478, 4.148, 11.082], [6.227, 9.932, 12.144], [9.252, 0.925, 7.924], [0.346, 1.408, 5.791], [4.948, 4.046, 11.724], [6.62, 9.999, 7.786], [1.799, 3.466, 8.735], [5.679, 4.941, 7.561], [5.818, 0.955, 5.613], [1.202, 8.377, 11.636], [1.825, 1.175, 6.468], [5.941, 8.365, 11.741], [1.164, 7.209, 6.679], [4.845, 2.131, 6.164], [5.746, 4.946, 5.928], [6.504, 3.563, 9.806], [6.687, 2.102, 11.936], [1.703, 10.051, 6.474], [1.625, 1.998, 11.006], [4.49, 7.802, 12.188], [8.135, 6.224, 12.042], [7.491, 4.698, 11.971], [5.318, 7.782, 7.802], [0.31, 5.913, 7.253], [3.46, 8.271, 6.127], [2.658, 2.949, 11.813], [8.858, 8.914, 8.953], [5.643, 9.071, 8.735], [2.506, 9.085, 11.006], [2.117, 8.838, 8.552], [7.311, 4.863, 5.464], [4.976, 3.59, 5.412], [1.847, 2.175, 7.756], [2.095, 8.552, 6.954], [9.481, 7.497, 9.557], [0.223, 9.376, 12.496], [7.58, 0.494, 10.068], [9.296, 1.217, 6.294], [9.274, 6.186, 13.136], [3.225, 3.88, 9.471], [4.357, 10.012, 9.053], [9.771, 6.56, 8.278], [8.508, 6.639, 10.501], [6.4, 3.652, 8.245], [5.002, 7.804, 6.202], [8.697, 2.614, 5.718], [0.325, 7.735, 10.45], [8.28, 0.032, 5.745], [10.107, 0.172, 10.286], [8.63, 0.485, 12.494], [3.044, 5.654, 11.463], [8.891, 0.012, 9.215], [7.225, 0.614, 11.66], [1.847, 7.441, 12.785], [6.719, 10.214, 6.149], [3.318, 1.574, 5.89], [5.481, 2.404, 7.674], [0.607, 1.494, 12.162], [10.109, 0.257, 11.908], [8.514, 4.124, 6.276], [2.364, 0.866, 10.075], [6.064, 8.851, 5.524], [6.455, 3.614, 11.398], [7.013, 7.365, 12.393], [1.253, 4.799, 7.986], [3.339, 6.748, 12.644], [6.703, 3.403, 24.75], [9.801, 10.361, 22.349], [8.168, 3.401, 26.143], [5.284, 3.417, 20.765], [2.562, 4.564, 21.352], [1.45, 6.903, 24.753], [1.451, 10.408, 24.75], [1.453, 3.406, 24.76], [9.426, 10.416, 24.552], [4.214, 8.657, 26.509], [7.743, 3.748, 21.703], [3.209, 1.712, 21.353], [10.697, 6.665, 20.806], [7.02, 5.149, 26.572], [4.178, 10.418, 24.554], [6.733, 1.869, 21.081], [2.536, 6.857, 20.127], [4.213, 5.155, 26.52], [5.59, 8.652, 25.044], [8.173, 6.9, 26.142], [10.283, 5.152, 22.945], [1.776, 8.656, 26.562], [9.429, 3.404, 24.561], [5.584, 1.654, 25.042], [6.721, 8.501, 21.288], [6.957, 4.958, 19.077], [10.774, 8.384, 18.47], [10.834, 1.656, 25.045], [5.892, 10.434, 21.032], [3.004, 5.183, 15.659], [4.364, 10.35, 22.426], [7.026, 8.651, 26.568], [4.099, 7.177, 18.871], [6.471, 5.217, 20.97], [8.173, 10.405, 26.139], [4.13, 3.518, 22.403], [3.524, 6.14, 17.271], [10.762, 1.682, 22.905], [2.923, 6.903, 26.139], [6.7, 10.403, 24.754], [2.921, 3.405, 26.147], [9.46, 5.155, 26.516], [2.826, 9.53, 21.589], [1.769, 1.653, 26.571], [2.622, 0.418, 13.97], [2.585, 3.07, 18.888], [3.311, 8.888, 18.796], [7.327, 1.96, 19.271], [9.46, 1.653, 26.517], [10.782, 8.589, 22.967], [7.774, 6.62, 21.625], [7.14, 3.363, 17.922], [7.017, 1.654, 26.568], [5.489, 7.044, 20.415], [4.211, 1.656, 26.516], [1.772, 5.157, 26.574], [10.838, 8.656, 25.04], [9.525, 3.261, 22.45], [9.524, 7.067, 22.516], [10.837, 5.153, 25.048], [5.196, 1.028, 14.303], [9.427, 6.906, 24.556], [9.465, 8.657, 26.509], [4.18, 6.901, 24.556], [2.922, 10.408, 26.137], [4.178, 3.408, 24.562], [5.585, 5.15, 25.047], [5.461, 8.74, 22.876], [6.702, 6.899, 24.757], [1.757, 8.821, 20.097], [8.328, 8.916, 22.396], [8.435, 1.354, 21.993], [1.207, 5.243, 20.379], [1.684, 0.535, 15.375], [5.366, 2.478, 15.101], [5.283, 1.772, 22.877], [9.299, 9.366, 18.473], [8.651, 3.445, 16.872], [10.686, 1.314, 14.965], [3.836, 3.37, 15.055], [6.022, 7.463, 17.763], [3.004, 1.579, 19.565], [9.586, 3.743, 14.664], [3.664, 6.123, 14.077], [5.908, 4.821, 16.517], [5.839, 2.111, 16.729], [10.445, 9.73, 20.607], [10.344, 7.52, 15.064], [6.622, 3.327, 14.345], [1.364, 9.44, 15.947], [9.598, 11.003, 18.396], [2.523, 1.442, 16.556], [5.333, 5.006, 22.801], [1.233, 5.171, 18.728], [8.67, 8.989, 16.93], [1.766, 10.926, 19.282], [7.978, 8.944, 19.583], [10.575, 3.918, 20.707], [6.562, 6.453, 16.46], [8.26, 6.311, 16.369], [6.047, 7.174, 15.046], [1.152, 5.264, 15.404], [4.454, 1.055, 18.904]]}, "run_times": ["melt and quench of 2 cells with the learned potential PET-MAD, 64 runs (175 atoms): 2,248 to 10,662 s each on 4 vCPUs (AMD EPYC, Intel Xeon).", "r²SCAN relaxation, 127 runs (175 atoms): 218 to 2,602 s each on 16 vCPUs (AMD EPYC, Intel Xeon).", "HSE06 single point, 2 runs (175 atoms): 895 to 1,028 s each on 16 vCPUs (AMD EPYC)."]}